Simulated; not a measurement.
{"formula": "Mo2Cr3B2", "space_group": "C2/m", "property": "relaxed structure and formation energy", "method": {"name": "r²SCAN", "program": "dft", "known_error": "On magnetic metals in our tests, it missed measured formation enthalpies by 0.08 eV per atom and volumes by 2% on average. Its competing phases and elements may have used any of our builds. Put on one zero, their energies agreed within 0.13 meV per atom in nine of ten, but about one magnetic run in fifty ended in another state."}, "notes": ["A learned potential took the relaxation's first steps, and DFT finished it. No distortion of lower symmetry was looked for, except any that an order of spins or orbitals brings, so the crystal may be unstable against one.", "The hull is built from a list of measured and predicted phases of these elements, in the same method. Most of those were relaxed by a learned potential and then loosely by DFT, which in a few left the potential's cell as it was.", "In our tests the cohesive energies of 22 transition metals missed by 0.4 eV per atom on average, and a compound carries its elements' errors in proportion.", "The states at the Fermi level are averaged over about 0.1 eV.", "A label such as Cr1 counts that element's sites, in the structure's order.", "The formation energy is relative to bcc Mo, antiferromagnetic bcc Cr and α-rhombohedral B.", "Our list of phases has no other structure of this formula, so none was compared.", "r²SCAN puts the magnetic metals Cr, Fe and Co too low in energy beside many of their compounds, so one that has been made can seem unstable, most of all where that element is among its competing phases. In our tests, the formation energies of CoSb, Co₂P, Zr₂Co, HfCo₂, FeGe, FeSi and Cr₃Si lay about 0.1 to 0.2 eV per atom above measured ones, but those of Pt's alloys with Cr or Fe (CrPt₃, FePt, FePt₃ and Fe₃Pt) lay about as far below.", "r²SCAN can give a metal moments that are too large, or that the real one lacks, and can choose the wrong order."], "values": {"formation_energy_eV_per_atom": -0.232, "energy_above_hull_meV_per_atom": 74, "cohesive_energy_eV_per_atom": 5.1, "band_gap_eV": 0.0, "states_at_fermi_level_per_eV_per_atom": 0.49, "unenhanced_sommerfeld_coefficient_mJ_per_K2_per_mol_of_atoms": 1.15, "density_g_per_cm3": 7.99, "volume_Å3_per_atom": 10.97, "magnetic_order": "antiferromagnetic", "kind_of_order_is_decided_in_this_method": true, "net_moment_μB_per_formula_unit": 0.0, "dimensions_of_bonding": 3, "is_polar": false, "nearest_neighbours_Å": {"B–B": 1.83, "Cr–B": 2.16, "Mo–B": 2.3}, "neighbours": {"Mo": "5 B (2 at 2.30, 2 at 2.34 and 1 at 2.56 Å), 7 Cr at 2.67 to 3.05 Å and 5 Mo (2 at 2.85, 1 at 2.98 and 2 at 3.05 Å)", "Cr1": "2 B at 2.33 Å, 8 Cr (4 at 2.41, 2 at 2.79 and 2 at 3.05 Å) and 4 Mo at 2.75 Å", "Cr2": "2 B at 2.16 Å (90° apart), 7 Cr (4 at 2.41 to 2.47 and 3 at 2.79 to 3.05 Å) and 5 Mo at 2.67 to 3.05 Å", "B": "1 B at 1.83 Å, 3 Cr (2 at 2.16 and 1 at 2.33 Å) and 5 Mo (2 at 2.30, 2 at 2.34 and 1 at 2.56 Å)"}, "lowest_mixture_of_other_formulas": [{"formula": "Mo2CrB2", "space_group": "P4/mbm", "share_of_atoms": 0.714, "formation_energy_eV_per_atom": -0.428, "structure_is_from": "the Materials Project"}, {"formula": "Cr", "share_of_atoms": 0.286}], "energy_above_that_mixture_meV_per_atom": 74}, "structure": {"cell": {"a": 8.669, "b": 3.049, "c": 5.861, "beta": 97.54}, "sites": [["Mo", "4i", 0.3667, 0, 0.6371], ["Cr", "2a", 0, 0, 0], ["Cr", "4i", 0.32, 0, 0.1434], ["B", "4i", 0.071, 0, 0.6303]], "relaxed_in": "r²SCAN", "before_relaxation": {"source": "a calculated one from the Alexandria database", "space_group": "C2/m", "cell": {"a": 8.722, "b": 3.037, "c": 5.835, "beta": 97.47}, "sites": [["Mo", "4i", 0.3672, 0, 0.6406], ["Cr", "2a", 0, 0, 0], ["Cr", "4i", 0.3197, 0, 0.141], ["B", "4i", 0.071, 0, 0.6328]]}}, "notes_on_the_results": {"notes": ["The relaxed crystal is itself among the listed phases, one from Alexandria."]}, "run_times": {"relaxation_and_ground_state": ["The learned potential PET-OMat, first guess at the structure, which DFT may not use (7 atoms): 10 s on 4 vCPUs (AMD EPYC).", "r²SCAN single point, 4 runs (7 atoms): from 11 s (588 k-points, light settings) to 12 s (640 k-points, light settings) on 4 vCPUs (AMD EPYC), summing to 46 s.", "r²SCAN single point, 20 runs: from 8 s (7 atoms, 540 k-points, spin-polarised, light settings) to 42 s (14 atoms, 294 k-points, spin-polarised, light settings) on 16 vCPUs (AMD EPYC), summing to 5.6 min.", "r²SCAN relaxation, 6 runs: from 10 s (7 atoms, 540 k-points, 6 steps) to 29 s (7 atoms, 540 k-points, spin-polarised, 7 steps) on 16 vCPUs (AMD EPYC), summing to 1.9 min.", "r²SCAN single point, 3 runs (7 atoms, spin-polarised, light settings): from 36 s (540 k-points) to 56 s (588 k-points) on 16 vCPUs (AMD EPYC), summing to 2.3 min.", "r²SCAN single point with band energies (14 atoms, 560 k-points, bands at 388 k-points, spin-polarised): 44 s on 16 vCPUs (AMD EPYC).", "Together these used 2.9 vCPU-hours."]}}